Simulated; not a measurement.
{"formula": "Ta12MoO33", "space_group": "C2", "property": "band gap under pressure", "method": {"name": "r²SCAN, from cells of slightly less and more volume with the shape and atoms relaxed, at 0 K", "program": "dft", "known_error": "In our tests of r²SCAN on nine mostly stiff crystals without moments, the gap's dE/d ln V was on average 1.0 eV from the measured one and its dE/dP 7 meV per GPa, though a soft crystal's error per GPa can be many times that."}, "notes": ["The slopes leave out spin–orbit coupling, which can change them.", "The remaining notes are on the crystal's structure and ground state.", "The gap in r²SCAN is typically 20 to 30% too narrow, by our tests."], "caution": "Some of these results are doubtful; see the notes after them.", "values": {"gap_slope_with_pressure_meV_per_GPa": -6.7, "gap_slope_with_log_volume_eV": 1.28, "least_direct_gap_slope_with_log_volume_eV": -0.91, "hydrostatic_bulk_modulus_GPa": 189}, "structure": {"cell": {"a": 22.381, "b": 3.821, "c": 17.799, "beta": 123.43}, "sites": [["Ta", "4c", 0.035, 0.0015, 0.2862], ["Ta", "4c", 0.0831, 0, 0.6192], ["Ta", "4c", 0.1305, 0.504, 0.2322], ["Ta", "4c", 0.1337, 0.9953, 0.955], ["Ta", "4c", 0.2016, 0.0007, 0.5263], ["Ta", "4c", 0.2474, 0.4982, 0.1372], ["Mo", "2a", 0, 0.2481, 0], ["O", "2b", 0, -0.0002, 0.5], ["O", "4c", 0.0241, 0.0008, 0.6738], ["O", "4c", 0.0337, 0.5005, 0.0982], ["O", "4c", 0.049, -0.0001, 0.8442], ["O", "4c", 0.0504, 0.5015, 0.2696], ["O", "4c", 0.0719, 0.999, 0.0135], ["O", "4c", 0.0898, 0.5, 0.6311], ["O", "4c", 0.1058, 0.002, 0.2307], ["O", "4c", 0.1225, 0.0011, 0.4029], ["O", "4c", 0.1472, 0.0004, 0.5739], ["O", "4c", 0.1492, 0.4976, 0.9905], ["O", "4c", 0.1751, -0.0009, 0.7498], ["O", "4c", 0.1786, 0.4992, 0.1748], ["O", "4c", 0.1969, -0.0015, 0.9183], ["O", "4c", 0.2074, 0.501, 0.3491], ["O", "4c", 0.2218, 0.5008, 0.5189], ["O", "4c", 0.2233, -0.0019, 0.1013]], "relaxed_in": "r²SCAN", "starting_structure": "a calculated one from the Materials Project"}, "ground_state": {"method": "r²SCAN", "program": "dft", "energy_above_hull_meV_per_atom": 0, "band_gap_eV": 2.79, "band_gap_with_spin_orbit_eV": 2.77, "magnetic_order": "none"}, "notes_on_the_results": {"notes": ["With 2% less and more volume (steps of 0.02 in ln V), and the shape and atoms relaxed, the pressure changes by +3.92 and −3.65 GPa, which is a bulk modulus of 189 GPa. Each 1% of volume changes a by 0.36%, b by 0.27% and c by 0.37%, and the angles too.", "The r²SCAN gap changes by −22 meV when squeezed and by +29 meV when stretched, so dE/d ln V is 1.28 eV and dE/dP is −6.7 meV per GPa.", "The least direct gap changes by +19 meV when squeezed and by −18 meV when stretched, so its dE/d ln V is −0.91 eV and its dE/dP is 4.8 meV per GPa.", "A slope of under 1 eV in the volume is within the method's error, so even its sign is unsure."]}, "run_times": {"this_property": ["r²SCAN relaxation in a fixed cell, 7 runs (46 atoms, 80 k-points): from 99 s (4 steps) to 4.4 min (9 steps) on 16 vCPUs (AMD EPYC), summing to 22 min.", "r²SCAN single point with band energies, 3 runs (46 atoms, 24 k-points, bands at 33 k-points): 30 to 41 s each on 16 vCPUs (AMD EPYC), summing to 1.7 min.", "Together these used 6.3 vCPU-hours."]}}